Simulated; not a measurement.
{"formula": "TlCuTeS3", "space_group": "Cmcm", "property": "band gap", "method": {"name": "HSE06, without phonons or spin–orbit coupling, but for the values that name the coupling", "program": "dft", "known_error": "In our tests HSE06 closed several narrow gaps, of up to 0.3 eV, and an optical one of 0.75 eV. A zero can also be false where the real crystal has a lower symmetry."}, "notes": ["The calculation keeps the crystal's symmetry, so it could miss a gap that needs orbitals or charges to order, or atoms to pair."], "structure": {"cell": {"a": 3.869, "b": 13.195, "c": 10.675}, "sites": [["Tl", "4c", 0, 0.2756, 0.25], ["Cu", "4c", 0, 0.5769, 0.25], ["Te", "4a", 0, 0, 0], ["S", "4c", 0, 0.9691, 0.25], ["S", "8f", 0, 0.3659, 0.547]], "relaxed_in": "r²SCAN", "starting_structure": "a calculated one from the Alexandria database"}, "values": {"band_gap_eV": 0.0, "band_gap_with_spin_orbit_eV": 0.0}, "ground_state": {"method": "r²SCAN", "program": "dft", "energy_above_hull_meV_per_atom": 76, "band_gap_eV": 0.0, "band_gap_with_spin_orbit_eV": 0.0, "magnetic_order": "none"}, "notes_on_the_results": {"notes": ["When HSE06 is made self-consistent with spin–orbit coupling, there is still no gap."]}, "run_times": {"this_property": ["HSE06 single point with band energies (12 atoms, 81 k-points, bands at 8 k-points): 47 s on 16 vCPUs (Intel Xeon).", "HSE06 single point (12 atoms, 81 k-points): 31 s on 16 vCPUs (Intel Xeon).", "r²SCAN+SOC single point with band energies (12 atoms, 120 k-points, with a search for the band edges over many further k-points): 52 s on 16 vCPUs (Intel Xeon).", "HSE06+SOC single point with band energies (12 atoms, 81 k-points, bands at 4 k-points): 4.2 min on 32 vCPUs (Intel Xeon).", "Together these used 2.8 vCPU-hours."]}}